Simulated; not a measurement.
{"formula": "Sb2Se", "space_group": "C2/m", "property": "plasma frequency and Fermi velocity", "method": {"name": "r²SCAN+rVV10", "program": "The DFT code and BoltzTraP2 26.3.1", "known_error": "In our tests on 28 metals, its plasma frequencies missed the measured ones by 13% in the median and were mostly too high, most of all in the magnets Fe and FeSn, at 1.7 and 2.6 times the measured."}, "notes": ["BoltzTraP2 interpolated the bands from 946 irreducible k-points. The sums over the Fermi surface are at 300 K, without spin–orbit coupling. The plasma frequency is Drude's, unscreened. All electrons are taken to have one mean free path λ, which isn't calculated. Correlations that make electrons heavier are left out."], "caution": "The crystal's structure or ground state is in some doubt; see the notes after the results.", "values": {"plasma_frequency_eV": 5.68, "rms_fermi_velocity_1e5_m_per_s": 10.4, "resistivity_times_mean_free_path_1e-16_ohm_m2": 17.0, "lowest_plasma_frequency_eV": 3.73, "highest_plasma_frequency_eV": 6.83, "resistivity_times_mean_free_path_along_best_axis_1e-16_ohm_m2": 12.8, "resistivity_times_mean_free_path_along_worst_axis_1e-16_ohm_m2": 28.8}, "structure": {"cell": {"a": 13.522, "b": 4.201, "c": 6.1, "beta": 97.49}, "sites": [["Sb", "2a", 0, 0, 0], ["Sb", "2c", 0, 0, 0.5], ["Sb", "4i", 0.3346, 0, 0.0046], ["Se", "4i", 0.3526, 0, 0.4387]], "relaxed_in": "r²SCAN+rVV10", "starting_structure": "a calculated one from the Alexandria database"}, "ground_state": {"method": "r²SCAN+rVV10", "program": "dft", "energy_above_hull_meV_per_atom": 76, "magnetic_order": "none"}, "notes_on_the_results": {"notes": ["The plasma frequency is 6.83 eV at 3° from a, 6.02 along b and 3.73 at 3° from the normal to the ab plane, with a root mean square of 5.68. On their own k-mesh, these sums have 0.33 states per eV and atom at the Fermi level.", "The resistivity times λ is 12.8 × 10⁻¹⁶ Ω m² at 5° from a, 15.9 along b and 28.8 at 5° from the normal to the ab plane, with a harmonic mean of 17.0.", "The remaining notes are on the crystal's structure and ground state.", "Another structure of this formula, one built by analogy with a form of Sb₂Te, in space group P-3m1, whose strongest bonds, judged by their lengths, form layers, lies 54 meV per atom below the crystal."]}, "run_times": {"this_property": ["r²SCAN+rVV10 single point with band energies, 5 runs (6 atoms, 288 k-points): from 9 s (bands at 137 k-points) to 22 s (bands at 946 k-points) on 16 vCPUs, summing to 65 s.", "BoltzTraP2, band interpolation and Boltzmann transport, 3 runs (6 atoms, 4 bands): from 10 s (137 irreducible k-points) to 14 s (946 irreducible k-points) on 4 vCPUs (AMD EPYC), summing to 35 s.", "Together these used 20 vCPU-minutes."]}}